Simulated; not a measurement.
{"formula": "ZnS", "space_group": "P6_3mc", "property": "relaxed structure and ground state", "method": {"name": "RPBE", "program": "dft", "in_general": "The crystal is relaxed with density functional theory in a plane-wave PAW code, using RPBE, a GGA functional, with spin. DFT starts from a learned potential's guess (PET-MAD or PET-OMat) where that lies near the starting structure, and from the starting structure too where the guess goes far. A few collinear magnetic orders are tried wherever a moment survives, and the relaxation keeps the starting symmetry unless such an order lowers it. All this is at 0 K, for perfectly ordered crystals, without zero-point energy, spin–orbit coupling, a Hubbard U or long-range dispersion forces."}, "structure": {"cell": {"a": 3.895, "c": 6.379}, "sites": [["Zn", "2b", "1/3", "2/3", 0], ["S", "2b", "1/3", "2/3", 0.3751]], "relaxed_in": "RPBE", "starting_structure": "a measured one from the Crystallography Open Database", "before_relaxation": {"space_group": "P6_3mc", "cell": {"a": 3.823, "c": 6.261}, "sites": [["Zn", "2b", "1/3", "2/3", 0], ["S", "2b", "1/3", "2/3", 0.3748]]}}, "values": {"volume_Å3_per_atom": 20.95, "density_g_per_cm3": 3.86, "formation_energy_eV_per_atom": -0.781, "band_gap_eV": 2.1, "least_direct_gap_eV": 2.1, "magnetic_order": "none"}, "measured": ["Measured at an unlisted temperature: a = 3.823 Å and c = 6.261 Å (Kisi and Elcombe, Acta Crystallographica C, 1989; COD 1100044). The relaxed volume is 5.8% larger. In the measured cell, the relaxed fractional coordinates put every atom within 0.01 Å of its measured place."], "notes_on_the_results": {"notes": ["Relaxed ZnS: space group P6_3mc, 4 atoms in the primitive cell, 20.95 Å³ per atom, 3.86 g/cm³", "Neighbours: Zn has 4 S at 2.39 Å [ZnS₄ tetrahedron]. S has 4 Zn at 2.39 Å. The shortest Zn–Zn distance is 3.89 Å.", "Formation energy: −0.781 eV per atom, from hcp Zn (space group P6_3/mmc) and orthorhombic S₈ (space group Fddd).", "Magnetism: no moments survive from a start with parallel spins.", "Band gap (RPBE): 2.10 eV, direct, at Γ."]}, "run_times": {"this_calculation": ["RPBE single point, 2 runs (4 atoms): 3 s (600 k-points) and 9 s (144 k-points, spin-polarised) on 4 vCPUs (Intel Xeon).", "RPBE relaxation (4 atoms, 144 k-points, 5 steps): 13 s on 4 vCPUs (Intel Xeon).", "RPBE single point with band energies, 2 runs (4 atoms, 144 k-points): 4 s (bands at 3 k-points) and 7 s (bands at 88 k-points) on 4 vCPUs (Intel Xeon).", "Together these used 2.4 vCPU-minutes."]}}